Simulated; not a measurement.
{"formula": "MnTi3S8", "space_group": "R-3m", "property": "orbital make-up of the electronic states", "method": {"name": "r²SCAN+rVV10, with Löwdin's projections of the states", "program": "our DFT code", "known_error": "In our tests on 61 crystals, our DFT code and VASP agreed within 0.05 eV on a centre and 1 point on a share nine times in ten, but another choice of orbitals often changes a share by 10 to 60% of itself, and typically moves a centre by 0.1 eV, or by 0.3 for an early metal's d and 0.7 for a metal's p."}, "notes": ["Our DFT code projects the states on free atoms' orbitals, made orthogonal by Löwdin's method, and our own script averages over energy, so counts and shares are approximate.", "A shell's centre is the mean energy of the middle 80% of its filled states, over all its element's atoms, and its marks are the means around their 10% and 90% points. Its count includes its share of the bonds, so a formally empty shell has one too.", "Energies are from the Fermi level, and states are counted down to −12 eV, or −17 for Ti 3d and S 3p. A shell may have gaps between its marks, so its centre is a mean and needn't be a level. Weight in a distant band can pull a mark far out, and the centre too.", "Densities of states are of both spins, and are converged to about 5%, except beside narrow peaks and in dips. Those at the Fermi level are averaged over about 0.1 eV, so beside a steep edge they take in its tail.", "The rest of the states lies in shells that aren't named, such as most elements' outer s, or in no orbital, as between the atoms. Most metals' empty p shells aren't projected on, so their neighbours' counts and shares take in part of that weight.", "The remaining notes are on the crystal's structure and ground state.", "r²SCAN+rVV10 can give a metal moments that are too large, or that the real one lacks, and can choose the wrong order."], "caution": "The crystal's structure or ground state is in some doubt; see the notes after the results.", "structure": {"cell": {"a": 6.766, "c": 17.744}, "sites": [["Mn", "3a", 0, 0, 0], ["Ti", "9e", 0.5, 0, 0], ["S", "6c", 0, 0, 0.2539], ["S", "18h", 0.1624, 0.8376, 0.0785]], "relaxed_in": "r²SCAN+rVV10", "starting_structure": "a calculated one from the Alexandria database"}, "values": {"filled_shells": {"Mn 3d": {"electrons_per_atom": 5.3, "centre_eV": -3.81, "lower_mark_eV": -5.2, "upper_mark_eV": -2.1}, "Ti 3d": {"electrons_per_atom": 2.6, "centre_eV": null, "lower_mark_eV": null, "upper_mark_eV": -1.7}, "S 3p": {"electrons_per_atom": 4.5, "centre_eV": -3.11, "lower_mark_eV": -5.0, "upper_mark_eV": -1.3}}, "states_at_the_fermi_level_per_eV_per_atom": 0.02, "mean_states_per_eV_per_atom_in_ranges_from_the_fermi_level": {"−1.5 to 0 eV": 0.32, "−0.3 to 0 eV": 0.04, "0 to 0.3 eV": 0.15, "0 to 1.5 eV": 0.62}, "shares_at_the_fermi_level_percent": {"Ti 3d": 45, "S 3p": 38, "Mn 3d": 13, "the rest": 4}, "states_at_the_fermi_level_per_eV_per_atom_of_its_element": {"Mn 3d": 0.031, "Ti 3d": 0.037, "S 3p": 0.012}}, "ground_state": {"method": "r²SCAN+rVV10", "program": "our DFT code", "energy_above_hull_meV_per_atom": 29, "magnetic_order": "antiferromagnetic"}, "notes_on_the_results": {"notes": ["Part of Ti 3d lies far down, among the s bands, which pull its lower mark down to −8.4 eV, and can pull its centre too, which comes out at −3.39 eV, so neither is given as a value.", "Within 1.5 eV of the Fermi level the density of states, per eV and atom and averaged over about 0.1 eV, is highest (1.29) at the upper end of that range. Within 1.5 eV of the Fermi level it is lowest (0.014) at −0.05 eV.", "The remaining notes are on the crystal's structure and ground state.", "The crystal's relaxation began in space group C2/m with 12 atoms in the primitive cell, and ended within 0.03 Å of the higher symmetry of space group R-3m.", "A non-collinear magnetic order, of which none was calculated, is likely to be lower.", "The ground state's bands, in r²SCAN+rVV10, touch or overlap only slightly, and that functional can close a real gap."]}, "run_times": {"this_property": ["Our DFT code, r²SCAN+rVV10 single point with density of states (24 atoms, 120 k-points, 700-point k-mesh for the density of states, spin-polarised): 2.1 min on 16 vCPUs (AMD EPYC)."]}}